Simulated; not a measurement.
{"formula": "Ti4C2BiAs", "space_group": "P-6m2", "property": "electric field gradients and quadrupole couplings", "method": {"name": "r²SCAN", "program": "dft", "known_error": "In our tests on 74 crystals, 83 quadrupole couplings of various elements lay typically 10% from the measured ones, and within 25% four times in five, though small ones can be far off."}, "notes": ["The gradients are for atoms at rest. Vzz is the tensor's principal value of largest size. A coupling is the size of eQVzz/h, for the isotope's tabulated quadrupole moment Q (Stone, IAEA, INDC(NDS)-0833, 2021, and for Bi arXiv:2503.19488). A site's number counts its element's sites in the structure's order. The gradients are calculated with harder PAW data than usual, which can change the gradients at elements other than Bi by about a tenth.", "Spin–orbit coupling is left out, which can move the gradients at and beside Bi. In our tests it moved some heavy elements' by next to nothing, and Bi's in Bi₂Se₃ by over half."], "caution": "Some of these results are doubtful; see the notes after them.", "values": {"sites": {"Ti1": {"Vzz_1e21_V_per_m2": -0.17, "asymmetry": 0.0, "isotope": "49Ti", "quadrupole_coupling_size_MHz": 1.03, "highest_NQR_line_MHz": 0.22}, "Ti2": {"Vzz_1e21_V_per_m2": 2.75, "asymmetry": 0.0, "isotope": "49Ti", "quadrupole_coupling_size_MHz": 16.4, "highest_NQR_line_MHz": 3.52}, "C": {"Vzz_1e21_V_per_m2": 0.22, "asymmetry": 0.0}, "Bi": {"Vzz_1e21_V_per_m2": -63.0, "asymmetry": 0.0, "Vzz_axis": "along c", "isotope": "209Bi", "quadrupole_coupling_size_MHz": 643, "highest_NQR_line_MHz": 107}, "As": {"Vzz_1e21_V_per_m2": -9.48, "asymmetry": 0.0, "isotope": "75As", "quadrupole_coupling_size_MHz": 71.3, "highest_NQR_line_MHz": 35.6}}}, "structure": {"cell": {"a": 3.248, "c": 12.745}, "sites": [["Ti", "2g", 0, 0, 0.3575], ["Ti", "2h", "1/3", "2/3", 0.1858], ["C", "2i", "2/3", "1/3", 0.2678], ["Bi", "1a", 0, 0, 0], ["As", "1d", "1/3", "2/3", 0.5]], "relaxed_in": "r²SCAN", "starting_structure": "a calculated one from the Open Quantum Materials Database"}, "ground_state": {"method": "r²SCAN", "program": "dft", "energy_above_hull_meV_per_atom": 88, "magnetic_order": "none"}, "notes_on_the_results": {"notes": ["By Löwdin's projections, Bi's p orbital along the axis of Vzz holds 1.40 electrons, and the two across it 1.07 each on average. These counts move charge from anions to cations, so they compare only between sites with like neighbours, and to about 0.03 electron. In our tests such counts followed large changes of a gradient, but not always those of about 10%.", "At Ti1, Ti2, C and As, a coarser mesh of k-points may change the gradient by up to a quarter, or by 0.04 × 10²¹ V/m² where it is small."]}, "run_times": {"this_property": ["r²SCAN single point with electric field gradients (8 atoms, 4,375 k-points, 800 eV cutoff): 40 s on 16 vCPUs (Intel Xeon).", "r²SCAN single point with electric field gradients (8 atoms, 2,000 k-points, 800 eV cutoff): 73 s on 4 vCPUs (Intel Xeon).", "r²SCAN single point (8 atoms, 900 k-points): 43 s on 4 vCPUs (Intel Xeon).", "Together these used 18 vCPU-minutes."]}}